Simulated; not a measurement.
{"material": "amorphous Ga₀.₆Nb₀.₄O₁.₉ on 4H-SiC", "family": "amorphous insulators on GaN and silicon carbide", "design": {"channel": "4H-SiC", "host": "Ga", "guest": "Nb", "share": 0.4, "nitrogen": 0}, "what": "one periodic stack of amorphous Ga₀.₆Nb₀.₄O₁.₉ and 4H-SiC(0001), with two interfaces", "formula": "Ga22Nb14C120H24O80Si120", "method": "Quenched from the melt with the learned potential PET-MAD, and partly relaxed in r²SCAN with the channel's inner planes held. The barriers use this stack's line-up, HSE06 edges for the channel, and dielectric-dependent PBE0 edges for the vibrating glass. The channel is two mirrored halves, whose backs are capped with hydrogen and face each other across a gap.", "check_against_measurements": {"summary": "Barriers for holes were compared with 18 photoemission values from three groups, mostly of simple oxides on GaN. A change of insulator within one group's values was 0.63 eV off, against 1.03 eV for predicting no change, but among the metal oxides alone it was hardly better than predicting no change. Barriers for electrons failed the same check (1.6 eV off, no better than no change), and oxynitrides, the interface's own dipole and the other properties are unchecked.", "properties": {"barrier for holes": {"bar": "missed, with an error in a change of 0.63 eV, where 0.5 was allowed and predicting no change gives 1.03", "least_change_taken_as_resolved": "0.65 eV"}}, "failed": {"barrier for electrons": "an error in a change of 1.63 eV, against a bar of 0.50 and 1.60 for predicting no change"}}, "known_limit": "Against 12 measured cases on GaN and SiC, ten of this method's conduction edges were within about 0.8 eV, as often high as low. MgO's was about 3 eV too low, and that of an oxide of Al and Ti 1.5 eV too high. So a change in the barrier for electrons between insulators was no better than predicting none.", "caveats": ["By our own rule, a cell is partly crystallised if its cations' strongest Bragg peak is over half a perfect crystal's. Glassy ones have 0.15 to 0.4 of it, and some lie between.", "The hybrid's gaps of these glasses can miss those of real films by about 2 eV either way. Silica's is 9.9 eV against a measured 8.9 (Afanas'ev and Stesmans, 2000), and MgO's barriers on GaN are 2.3 eV for holes and 0.1 for electrons, against a measured 1.2 and 2.8 (Supardan and colleagues, 2019)."], "quench_ps": 14.4, "partly_crystallised": false, "strongest_bragg_peak_of_the_cations": 0.412, "barriers_ev": {"electrons": 0.132, "holes": 2.408}, "r2scan_gap_at_one_k_point_ev": 1.575, "largest_force_left_ev_angstrom": 0.046, "structure_from_learned_potential": {"lattice_angstrom": [[9.228, 5.328, 0.0], [-9.228, 5.328, 0.0], [0.0, 0.0, 45.276]], "sites_fractional": [["Si", 0.0041, 0.5021, 0.6049], ["Si", 0.1678, 0.8323, 0.6067], ["Si", 0.0017, 0.0035, 0.6052], ["Si", 0.1689, 0.336, 0.6056], ["Si", 0.3394, 0.6747, 0.6063], ["Si", 0.3377, 0.1737, 0.6057], ["Si", 0.5006, 0.5044, 0.6054], ["Si", 0.671, 0.8399, 0.6037], ["Si", 0.504, 0.0054, 0.6042], ["Si", 0.6685, 0.3393, 0.6059], ["Si", 0.8384, 0.6691, 0.606], ["Si", 0.8392, 0.1728, 0.604], ["C", 0.1715, 0.6703, 0.5916], ["C", 0.334, 0.0025, 0.5927], ["C", 0.1691, 0.1694, 0.5917], ["C", 0.3348, 0.5049, 0.5921], ["C", 0.5037, 0.8384, 0.5908], ["C", 0.5027, 0.3392, 0.5911], ["C", 0.6703, 0.6702, 0.5923], ["C", 0.8367, 0.0043, 0.5904], ["C", 0.6701, 0.1725, 0.5915], ["C", 0.836, 0.5031, 0.5916], ["C", 0.0032, 0.8359, 0.5923], ["C", 0.0045, 0.3367, 0.5909], ["Si", 0.1677, 0.6674, 0.5499], ["Si", 0.3328, 0.0001, 0.5502], ["Si", 0.167, 0.1671, 0.5499], ["Si", 0.3331, 0.5008, 0.55], ["Si", 0.5003, 0.834, 0.5494], ["Si", 0.5004, 0.3345, 0.5497], ["Si", 0.6673, 0.6668, 0.5499], ["Si", 0.8339, 0.0007, 0.5492], ["Si", 0.6672, 0.1679, 0.5497], ["Si", 0.8334, 0.5005, 0.5499], ["Si", 0.0006, 0.8335, 0.5501], ["Si", 0.001, 0.3339, 0.5495], ["C", 0.1667, 0.5, 0.5359], ["C", 0.3333, 0.8333, 0.5359], ["C", 0.1667, 1.0, 0.5359], ["C", 0.3333, 0.3333, 0.5359], ["C", 0.5, 0.6667, 0.5359], ["C", 0.5, 0.1667, 0.5359], ["C", 0.6667, 0.5, 0.5359], ["C", 0.8333, 0.8333, 0.5359], ["C", 0.6667, 1.0, 0.5359], ["C", 0.8333, 0.3333, 0.5359], ["C", 0.0, 0.6667, 0.5359], ["C", 0.0, 0.1667, 0.5359], ["Si", 0.1667, 0.5, 0.494], ["Si", 0.3333, 0.8333, 0.494], ["Si", 0.1667, 1.0, 0.494], ["Si", 0.3333, 0.3333, 0.494], ["Si", 0.5, 0.6667, 0.494], ["Si", 0.5, 0.1667, 0.494], ["Si", 0.6667, 0.5, 0.494], ["Si", 0.8333, 0.8333, 0.494], ["Si", 0.6667, 1.0, 0.494], ["Si", 0.8333, 0.3333, 0.494], ["Si", 0.0, 0.6667, 0.494], ["Si", 0.0, 0.1667, 0.494], ["C", 0.1667, 0.6667, 0.4801], ["C", 0.3333, 0.0, 0.4801], ["C", 0.1667, 0.1667, 0.4801], ["C", 0.3333, 0.5, 0.4801], ["C", 0.5, 0.8333, 0.4801], ["C", 0.5, 0.3333, 0.4801], ["C", 0.6667, 0.6667, 0.4801], ["C", 0.8333, 0.0, 0.4801], ["C", 0.6667, 0.1667, 0.4801], ["C", 0.8333, 0.5, 0.4801], ["C", 0.0, 0.8333, 0.4801], ["C", 0.0, 0.3333, 0.4801], ["Si", 0.1667, 0.6667, 0.4384], ["Si", 0.3333, 0.0, 0.4384], ["Si", 0.1667, 0.1667, 0.4384], ["Si", 0.3333, 0.5, 0.4384], ["Si", 0.5, 0.8333, 0.4384], ["Si", 0.5, 0.3333, 0.4384], ["Si", 0.6667, 0.6667, 0.4384], ["Si", 0.8333, 0.0, 0.4384], ["Si", 0.6667, 0.1667, 0.4384], ["Si", 0.8333, 0.5, 0.4384], ["Si", 0.0, 0.8333, 0.4384], ["Si", 0.0, 0.3333, 0.4384], ["C", 1.0, 0.5, 0.4247], ["C", 0.1667, 0.8333, 0.4247], ["C", 0.0, 0.0, 0.4247], ["C", 0.1667, 0.3333, 0.4247], ["C", 0.3333, 0.6667, 0.4247], ["C", 0.3333, 0.1667, 0.4247], ["C", 0.5, 0.5, 0.4247], ["C", 0.6667, 0.8333, 0.4247], ["C", 0.5, 1.0, 0.4247], ["C", 0.6667, 0.3333, 0.4247], ["C", 0.8333, 0.6667, 0.4247], ["C", 0.8333, 0.1667, 0.4247], ["Si", 1.0, 0.5, 0.3828], ["Si", 0.1667, 0.8333, 0.3828], ["Si", 0.0, 0.0, 0.3828], ["Si", 0.1667, 0.3333, 0.3828], ["Si", 0.3333, 0.6667, 0.3828], ["Si", 0.3333, 0.1667, 0.3828], ["Si", 0.5, 0.5, 0.3828], ["Si", 0.6667, 0.8333, 0.3828], ["Si", 0.5, 1.0, 0.3828], ["Si", 0.6667, 0.3333, 0.3828], ["Si", 0.8333, 0.6667, 0.3828], ["Si", 0.8333, 0.1667, 0.3828], ["C", 0.1667, 0.6667, 0.3689], ["C", 0.3333, 0.0, 0.3689], ["C", 0.1667, 0.1667, 0.3689], ["C", 0.3333, 0.5, 0.3689], ["C", 0.5, 0.8333, 0.3689], ["C", 0.5, 0.3333, 0.3689], ["C", 0.6667, 0.6667, 0.3689], ["C", 0.8333, 0.0, 0.3689], ["C", 0.6667, 0.1667, 0.3689], ["C", 0.8333, 0.5, 0.3689], ["C", 0.0, 0.8333, 0.3689], ["C", 0.0, 0.3333, 0.3689], ["H", 0.1667, 0.6667, 0.3453], ["H", 0.3333, 0.0, 0.3453], ["H", 0.1667, 0.1667, 0.3453], ["H", 0.3333, 0.5, 0.3453], ["H", 0.5, 0.8333, 0.3453], ["H", 0.5, 0.3333, 0.3453], ["H", 0.6667, 0.6667, 0.3453], ["H", 0.8333, 0.0, 0.3453], ["H", 0.6667, 0.1667, 0.3453], ["H", 0.8333, 0.5, 0.3453], ["H", 0.0, 0.8333, 0.3453], ["H", 0.0, 0.3333, 0.3453], ["Si", 0.9984, 0.4997, 0.9996], ["Si", 0.1597, 0.8266, 0.9979], ["Si", 0.9966, 0.9992, 0.999], ["Si", 0.162, 0.3321, 0.0007], ["Si", 0.3302, 0.667, 0.0011], ["Si", 0.3321, 0.1703, 0.9996], ["Si", 0.5003, 0.5008, 0.0004], ["Si", 0.661, 0.8307, 0.9996], ["Si", 0.4984, 0.0001, 0.0], ["Si", 0.6633, 0.3326, 0.0001], ["Si", 0.8295, 0.6691, 0.9982], ["Si", 0.8297, 0.1677, 0.0001], ["C", 0.1635, 0.6648, 0.0143], ["C", 0.3293, 0.9991, 0.0118], ["C", 0.1646, 0.1663, 0.0136], ["C", 0.3319, 0.4996, 0.0134], ["C", 0.4972, 0.8339, 0.0143], ["C", 0.4987, 0.3342, 0.0143], ["C", 0.6642, 0.6671, 0.0141], ["C", 0.829, 0.9995, 0.0131], ["C", 0.6634, 0.1665, 0.0141], ["C", 0.831, 0.501, 0.0126], ["C", 0.9974, 0.8328, 0.0131], ["C", 0.9961, 0.3328, 0.0144], ["Si", 0.1658, 0.6664, 0.0556], ["Si", 0.3322, 0.9996, 0.0547], ["Si", 0.1663, 0.1663, 0.0553], ["Si", 0.3332, 0.5, 0.0555], ["Si", 0.4998, 0.8337, 0.0557], ["Si", 0.5, 0.3336, 0.0557], ["Si", 0.6667, 0.6669, 0.0555], ["Si", 0.8325, 0.9997, 0.0551], ["Si", 0.6662, 0.1666, 0.0557], ["Si", 0.8331, 0.5006, 0.0549], ["Si", 0.9995, 0.833, 0.0548], ["Si", 0.9992, 0.3332, 0.0557], ["C", 0.1667, 0.5, 0.0694], ["C", 0.3333, 0.8333, 0.0694], ["C", 0.1667, 1.0, 0.0694], ["C", 0.3333, 0.3333, 0.0694], ["C", 0.5, 0.6667, 0.0694], ["C", 0.5, 0.1667, 0.0694], ["C", 0.6667, 0.5, 0.0694], ["C", 0.8333, 0.8333, 0.0694], ["C", 0.6667, 1.0, 0.0694], ["C", 0.8333, 0.3333, 0.0694], ["C", 0.0, 0.6667, 0.0694], ["C", 0.0, 0.1667, 0.0694], ["Si", 0.1667, 0.5, 0.1112], ["Si", 0.3333, 0.8333, 0.1112], ["Si", 0.1667, 1.0, 0.1112], ["Si", 0.3333, 0.3333, 0.1112], ["Si", 0.5, 0.6667, 0.1112], ["Si", 0.5, 0.1667, 0.1112], ["Si", 0.6667, 0.5, 0.1112], ["Si", 0.8333, 0.8333, 0.1112], ["Si", 0.6667, 1.0, 0.1112], ["Si", 0.8333, 0.3333, 0.1112], ["Si", 0.0, 0.6667, 0.1112], ["Si", 0.0, 0.1667, 0.1112], ["C", 0.1667, 0.6667, 0.1252], ["C", 0.3333, 0.0, 0.1252], ["C", 0.1667, 0.1667, 0.1252], ["C", 0.3333, 0.5, 0.1252], ["C", 0.5, 0.8333, 0.1252], ["C", 0.5, 0.3333, 0.1252], ["C", 0.6667, 0.6667, 0.1252], ["C", 0.8333, 0.0, 0.1252], ["C", 0.6667, 0.1667, 0.1252], ["C", 0.8333, 0.5, 0.1252], ["C", 0.0, 0.8333, 0.1252], ["C", 0.0, 0.3333, 0.1252], ["Si", 0.1667, 0.6667, 0.1668], ["Si", 0.3333, 0.0, 0.1668], ["Si", 0.1667, 0.1667, 0.1668], ["Si", 0.3333, 0.5, 0.1668], ["Si", 0.5, 0.8333, 0.1668], ["Si", 0.5, 0.3333, 0.1668], ["Si", 0.6667, 0.6667, 0.1668], ["Si", 0.8333, 0.0, 0.1668], ["Si", 0.6667, 0.1667, 0.1668], ["Si", 0.8333, 0.5, 0.1668], ["Si", 0.0, 0.8333, 0.1668], ["Si", 0.0, 0.3333, 0.1668], ["C", 1.0, 0.5, 0.1806], ["C", 0.1667, 0.8333, 0.1806], ["C", 0.0, 0.0, 0.1806], ["C", 0.1667, 0.3333, 0.1806], ["C", 0.3333, 0.6667, 0.1806], ["C", 0.3333, 0.1667, 0.1806], ["C", 0.5, 0.5, 0.1806], ["C", 0.6667, 0.8333, 0.1806], ["C", 0.5, 1.0, 0.1806], ["C", 0.6667, 0.3333, 0.1806], ["C", 0.8333, 0.6667, 0.1806], ["C", 0.8333, 0.1667, 0.1806], ["Si", 1.0, 0.5, 0.2224], ["Si", 0.1667, 0.8333, 0.2224], ["Si", 0.0, 0.0, 0.2224], ["Si", 0.1667, 0.3333, 0.2224], ["Si", 0.3333, 0.6667, 0.2224], ["Si", 0.3333, 0.1667, 0.2224], ["Si", 0.5, 0.5, 0.2224], ["Si", 0.6667, 0.8333, 0.2224], ["Si", 0.5, 1.0, 0.2224], ["Si", 0.6667, 0.3333, 0.2224], ["Si", 0.8333, 0.6667, 0.2224], ["Si", 0.8333, 0.1667, 0.2224], ["C", 0.1667, 0.6667, 0.2364], ["C", 0.3333, 0.0, 0.2364], ["C", 0.1667, 0.1667, 0.2364], ["C", 0.3333, 0.5, 0.2364], ["C", 0.5, 0.8333, 0.2364], ["C", 0.5, 0.3333, 0.2364], ["C", 0.6667, 0.6667, 0.2364], ["C", 0.8333, 0.0, 0.2364], ["C", 0.6667, 0.1667, 0.2364], ["C", 0.8333, 0.5, 0.2364], ["C", 0.0, 0.8333, 0.2364], ["C", 0.0, 0.3333, 0.2364], ["H", 0.1667, 0.6667, 0.26], ["H", 0.3333, 0.0, 0.26], ["H", 0.1667, 0.1667, 0.26], ["H", 0.3333, 0.5, 0.26], ["H", 0.5, 0.8333, 0.26], ["H", 0.5, 0.3333, 0.26], ["H", 0.6667, 0.6667, 0.26], ["H", 0.8333, 0.0, 0.26], ["H", 0.6667, 0.1667, 0.26], ["H", 0.8333, 0.5, 0.26], ["H", 0.0, 0.8333, 0.26], ["H", 0.0, 0.3333, 0.26], ["Nb", 0.4421, 0.9851, 0.8339], ["O", 0.1329, 0.4941, 0.9156], ["O", 0.3217, 0.3346, 0.9115], ["O", 0.4928, 0.5118, 0.6421], ["Ga", 0.1909, 0.0341, 0.698], ["Ga", 0.0206, 0.6338, 0.666], ["O", 0.1345, 0.2448, 0.8513], ["O", 0.5131, 0.0014, 0.9633], ["Nb", 0.798, 0.9686, 0.7819], ["O", 0.3537, 0.1938, 0.6414], ["O", 0.7272, 0.886, 0.735], ["O", 0.4614, 0.9801, 0.735], ["O", 0.4076, 0.8028, 0.8067], ["O", 0.1817, 0.1973, 0.688], ["Ga", 0.6452, 0.5523, 0.8707], ["O", 0.0907, 0.6908, 0.846], ["O", 0.2111, 0.0377, 0.7386], ["O", 0.3813, 0.5382, 0.8064], ["O", 0.1643, 0.8119, 0.6434], ["Ga", 0.9857, 0.0003, 0.9248], ["O", 0.1471, 0.3319, 0.965], ["O", 0.8833, 0.11, 0.8098], ["O", 0.2412, 0.4145, 0.7457], ["O", 0.8526, 0.692, 0.7427], ["Nb", 0.2923, 0.3835, 0.8714], ["O", 0.727, 0.7792, 0.7953], ["O", 0.3273, 0.6859, 0.7441], ["Ga", 0.0153, 0.194, 0.6692], ["O", 0.011, 0.5067, 0.7367], ["Ga", 0.9556, 0.5275, 0.8678], ["Nb", 0.652, 0.0165, 0.7254], ["O", 0.8003, 0.8522, 0.9117], ["O", 0.9936, 0.882, 0.6948], ["O", 0.625, 0.712, 0.857], ["O", 0.5093, 0.8689, 0.8574], ["O", 0.6384, 0.8128, 0.9636], ["Ga", 0.8931, 0.8721, 0.7288], ["O", 0.83, 0.3066, 0.9156], ["O", 0.1273, 0.9707, 0.9104], ["O", 0.618, 0.9977, 0.9131], ["O", 0.3118, 0.5599, 0.8632], ["O", 0.6465, 0.3162, 0.9637], ["Nb", 0.1254, 0.8532, 0.8804], ["Ga", 0.6863, 0.5115, 0.6716], ["Ga", 0.9498, 0.7189, 0.8273], ["O", 0.548, 0.4807, 0.7659], ["O", 0.6613, 0.1614, 0.6887], ["Ga", 0.9862, 0.6377, 0.7582], ["O", 0.3496, 0.2013, 0.9635], ["O", 0.0353, 0.3585, 0.6944], ["O", 0.5276, 0.8659, 0.687], ["O", 0.012, 0.6573, 0.9016], ["O", 0.0093, 0.1775, 0.9132], ["O", 0.9703, 0.0048, 0.7603], ["Ga", 0.3427, 0.3442, 0.6668], ["O", 0.803, 0.5624, 0.8534], ["Nb", 0.3694, 0.8469, 0.7667], ["Nb", 0.6731, 0.88, 0.8831], ["Nb", 0.1876, 0.0171, 0.779], ["O", 0.4631, 0.4058, 0.8568], ["Nb", 0.4686, 0.3409, 0.9344], ["O", 0.9374, 0.3631, 0.8558], ["O", 0.7955, 0.2017, 0.7356], ["O", 0.0068, 0.4983, 0.6402], ["O", 0.9917, 0.0051, 0.9641], ["O", 0.3331, 0.6793, 0.9648], ["O", 0.5303, 0.2224, 0.9143], ["O", 0.8708, 0.595, 0.793], ["O", 0.6828, 0.6871, 0.683], ["Nb", 0.3568, 0.413, 0.777], ["Ga", 0.5112, 0.1888, 0.6689], ["O", 0.675, 0.8499, 0.6404], ["Nb", 0.6642, 0.181, 0.9338], ["Ga", 0.6844, 0.6911, 0.9392], ["Ga", 0.8675, 0.3597, 0.7095], ["O", 0.6234, 0.5285, 0.9122], ["O", 0.3438, 0.0156, 0.6839], ["Ga", 0.4434, 0.6873, 0.8358], ["O", 0.817, 0.6734, 0.9626], ["O", 0.0052, 0.4961, 0.9633], ["Ga", 0.512, 0.6871, 0.6686], ["O", 0.1688, 0.7961, 0.7648], ["O", 0.0446, 0.8904, 0.8036], ["O", 0.306, 0.9852, 0.8603], ["O", 0.5106, 0.3534, 0.6866], ["O", 0.5105, 0.4997, 0.9636], ["O", 0.9907, 0.0032, 0.6413], ["O", 0.8499, 0.5087, 0.6893], ["Nb", 0.017, 0.3275, 0.935], ["O", 0.1491, 0.8031, 0.9627], ["O", 0.5115, 0.0117, 0.6409], ["Nb", 0.4504, 0.8186, 0.9352], ["Ga", 0.1123, 0.6556, 0.9358], ["O", 0.6598, 0.3437, 0.642], ["Ga", 0.8464, 0.8573, 0.666], ["Nb", 0.2026, 0.5241, 0.7152], ["O", 0.8482, 0.6722, 0.6431], ["Ga", 0.6843, 0.0295, 0.662], ["O", 0.8391, 0.0289, 0.6854], ["O", 0.2632, 0.2189, 0.7901], ["O", 0.1876, 0.6813, 0.6908], ["O", 0.3647, 0.7007, 0.6425], ["O", 0.2983, 0.8036, 0.9142], ["O", 0.9826, 0.856, 0.8597], ["Ga", 0.3411, 0.8453, 0.6694], ["O", 0.171, 0.3279, 0.642], ["O", 0.3485, 0.5295, 0.6901], ["O", 0.5187, 0.7212, 0.9124], ["O", 0.3584, 0.011, 0.7939], ["Ga", 0.9444, 0.2073, 0.8461], ["O", 0.8258, 0.1856, 0.9637], ["O", 0.8464, 0.1732, 0.6402], ["Ga", 0.7289, 0.6265, 0.7757], ["O", 0.626, 0.9762, 0.7711], ["O", 0.8165, 0.0406, 0.8669], ["O", 0.5974, 0.1494, 0.8351]]}, "structure_after_r2scan": {"lattice_angstrom": [[9.228, 5.328, 0.0], [-9.228, 5.328, 0.0], [0.0, 0.0, 45.276]], "sites_fractional": [["Si", 0.0037, 0.4995, 0.605], ["Si", 0.1673, 0.8293, 0.6071], ["Si", 0.0013, 0.0014, 0.6054], ["Si", 0.1687, 0.3333, 0.6057], ["Si", 0.3391, 0.6721, 0.6062], ["Si", 0.3374, 0.1708, 0.6057], ["Si", 0.5001, 0.5018, 0.6052], ["Si", 0.6706, 0.8369, 0.6036], ["Si", 0.5041, 0.0033, 0.6043], ["Si", 0.6685, 0.3371, 0.6057], ["Si", 0.8371, 0.6668, 0.6059], ["Si", 0.8391, 0.1704, 0.6041], ["C", 0.1708, 0.6679, 0.5917], ["C", 0.3338, 0.9999, 0.593], ["C", 0.1689, 0.167, 0.5918], ["C", 0.3343, 0.5025, 0.5922], ["C", 0.5036, 0.8365, 0.5909], ["C", 0.5023, 0.3367, 0.5912], ["C", 0.6694, 0.6677, 0.5921], ["C", 0.8363, 0.002, 0.5905], ["C", 0.6701, 0.1704, 0.5916], ["C", 0.836, 0.5014, 0.5917], ["C", 0.0029, 0.8341, 0.5926], ["C", 0.0043, 0.3346, 0.591], ["Si", 0.1677, 0.667, 0.55], ["Si", 0.3327, 0.9995, 0.5503], ["Si", 0.1669, 0.1665, 0.5499], ["Si", 0.3329, 0.5003, 0.55], ["Si", 0.5003, 0.8337, 0.5494], ["Si", 0.5003, 0.3341, 0.5497], ["Si", 0.6672, 0.6664, 0.5498], ["Si", 0.8339, 0.0003, 0.5493], ["Si", 0.6673, 0.1675, 0.5497], ["Si", 0.8334, 0.5002, 0.5499], ["Si", 0.0007, 0.8333, 0.5502], ["Si", 0.001, 0.3335, 0.5496], ["C", 0.1667, 0.5, 0.5359], ["C", 0.3333, 0.8333, 0.5359], ["C", 0.1667, 1.0, 0.5359], ["C", 0.3333, 0.3333, 0.5359], ["C", 0.5, 0.6667, 0.5359], ["C", 0.5, 0.1667, 0.5359], ["C", 0.6667, 0.5, 0.5359], ["C", 0.8333, 0.8333, 0.5359], ["C", 0.6667, 1.0, 0.5359], ["C", 0.8333, 0.3333, 0.5359], ["C", 0.0, 0.6667, 0.5359], ["C", 0.0, 0.1667, 0.5359], ["Si", 0.1667, 0.5, 0.494], ["Si", 0.3333, 0.8333, 0.494], ["Si", 0.1667, 1.0, 0.494], ["Si", 0.3333, 0.3333, 0.494], ["Si", 0.5, 0.6667, 0.494], ["Si", 0.5, 0.1667, 0.494], ["Si", 0.6667, 0.5, 0.494], ["Si", 0.8333, 0.8333, 0.494], ["Si", 0.6667, 1.0, 0.494], ["Si", 0.8333, 0.3333, 0.494], ["Si", 0.0, 0.6667, 0.494], ["Si", 0.0, 0.1667, 0.494], ["C", 0.1667, 0.6667, 0.4801], ["C", 0.3333, 0.0, 0.4801], ["C", 0.1667, 0.1667, 0.4801], ["C", 0.3333, 0.5, 0.4801], ["C", 0.5, 0.8333, 0.4801], ["C", 0.5, 0.3333, 0.4801], ["C", 0.6667, 0.6667, 0.4801], ["C", 0.8333, 0.0, 0.4801], ["C", 0.6667, 0.1667, 0.4801], ["C", 0.8333, 0.5, 0.4801], ["C", 0.0, 0.8333, 0.4801], ["C", 0.0, 0.3333, 0.4801], ["Si", 0.1667, 0.6667, 0.4384], ["Si", 0.3333, 0.0, 0.4384], ["Si", 0.1667, 0.1667, 0.4384], ["Si", 0.3333, 0.5, 0.4384], ["Si", 0.5, 0.8333, 0.4384], ["Si", 0.5, 0.3333, 0.4384], ["Si", 0.6667, 0.6667, 0.4384], ["Si", 0.8333, 0.0, 0.4384], ["Si", 0.6667, 0.1667, 0.4384], ["Si", 0.8333, 0.5, 0.4384], ["Si", 0.0, 0.8333, 0.4384], ["Si", 0.0, 0.3333, 0.4384], ["C", 1.0, 0.5, 0.4247], ["C", 0.1667, 0.8333, 0.4247], ["C", 0.0, 0.0, 0.4247], ["C", 0.1667, 0.3333, 0.4247], ["C", 0.3333, 0.6667, 0.4247], ["C", 0.3333, 0.1667, 0.4247], ["C", 0.5, 0.5, 0.4247], ["C", 0.6667, 0.8333, 0.4247], ["C", 0.5, 1.0, 0.4247], ["C", 0.6667, 0.3333, 0.4247], ["C", 0.8333, 0.6667, 0.4247], ["C", 0.8333, 0.1667, 0.4247], ["Si", 1.0, 0.5, 0.3828], ["Si", 0.1667, 0.8333, 0.3828], ["Si", 0.0, 0.0, 0.3828], ["Si", 0.1667, 0.3333, 0.3828], ["Si", 0.3333, 0.6667, 0.3828], ["Si", 0.3333, 0.1667, 0.3828], ["Si", 0.5, 0.5, 0.3828], ["Si", 0.6667, 0.8333, 0.3828], ["Si", 0.5, 1.0, 0.3828], ["Si", 0.6667, 0.3333, 0.3828], ["Si", 0.8333, 0.6667, 0.3828], ["Si", 0.8333, 0.1667, 0.3828], ["C", 0.1667, 0.6667, 0.3689], ["C", 0.3333, 0.0, 0.3689], ["C", 0.1667, 0.1667, 0.3689], ["C", 0.3333, 0.5, 0.3689], ["C", 0.5, 0.8333, 0.3689], ["C", 0.5, 0.3333, 0.3689], ["C", 0.6667, 0.6667, 0.3689], ["C", 0.8333, 0.0, 0.3689], ["C", 0.6667, 0.1667, 0.3689], ["C", 0.8333, 0.5, 0.3689], ["C", 0.0, 0.8333, 0.3689], ["C", 0.0, 0.3333, 0.3689], ["H", 0.1667, 0.6667, 0.3453], ["H", 0.3333, 0.0, 0.3453], ["H", 0.1667, 0.1667, 0.3453], ["H", 0.3333, 0.5, 0.3453], ["H", 0.5, 0.8333, 0.3453], ["H", 0.5, 0.3333, 0.3453], ["H", 0.6667, 0.6667, 0.3453], ["H", 0.8333, 0.0, 0.3453], ["H", 0.6667, 0.1667, 0.3453], ["H", 0.8333, 0.5, 0.3453], ["H", 0.0, 0.8333, 0.3453], ["H", 0.0, 0.3333, 0.3453], ["Si", 0.9978, 0.4972, 0.9999], ["Si", 0.1591, 0.8244, 0.9981], ["Si", 0.9966, 0.997, 0.9992], ["Si", 0.1616, 0.3298, 0.0009], ["Si", 0.3298, 0.6649, 0.0016], ["Si", 0.3313, 0.1677, 0.0], ["Si", 0.5, 0.4983, 0.0004], ["Si", 0.6606, 0.8281, 0.9998], ["Si", 0.4984, 0.9975, 0.0002], ["Si", 0.6628, 0.33, 0.0], ["Si", 0.8295, 0.6669, 0.9984], ["Si", 0.8298, 0.1656, 0.0003], ["C", 0.1631, 0.6629, 0.0144], ["C", 0.3293, 0.997, 0.0117], ["C", 0.1641, 0.1643, 0.0137], ["C", 0.3317, 0.4975, 0.0133], ["C", 0.4971, 0.832, 0.0144], ["C", 0.4985, 0.332, 0.0143], ["C", 0.6639, 0.6649, 0.0141], ["C", 0.8289, 0.9975, 0.0129], ["C", 0.6635, 0.1645, 0.014], ["C", 0.8306, 0.4987, 0.0125], ["C", 0.9974, 0.831, 0.0132], ["C", 0.996, 0.3308, 0.0144], ["Si", 0.1656, 0.666, 0.0556], ["Si", 0.3321, 0.9991, 0.0548], ["Si", 0.1661, 0.1659, 0.0554], ["Si", 0.3332, 0.4995, 0.0555], ["Si", 0.4998, 0.8333, 0.0558], ["Si", 0.5, 0.3333, 0.0557], ["Si", 0.6665, 0.6665, 0.0555], ["Si", 0.8324, 0.9993, 0.0551], ["Si", 0.6661, 0.1663, 0.0557], ["Si", 0.8329, 0.5, 0.0549], ["Si", 0.9995, 0.8327, 0.0549], ["Si", 0.9991, 0.3329, 0.0558], ["C", 0.1667, 0.5, 0.0694], ["C", 0.3333, 0.8333, 0.0694], ["C", 0.1667, 1.0, 0.0694], ["C", 0.3333, 0.3333, 0.0694], ["C", 0.5, 0.6667, 0.0694], ["C", 0.5, 0.1667, 0.0694], ["C", 0.6667, 0.5, 0.0694], ["C", 0.8333, 0.8333, 0.0694], ["C", 0.6667, 1.0, 0.0694], ["C", 0.8333, 0.3333, 0.0694], ["C", 0.0, 0.6667, 0.0694], ["C", 0.0, 0.1667, 0.0694], ["Si", 0.1667, 0.5, 0.1112], ["Si", 0.3333, 0.8333, 0.1112], ["Si", 0.1667, 1.0, 0.1112], ["Si", 0.3333, 0.3333, 0.1112], ["Si", 0.5, 0.6667, 0.1112], ["Si", 0.5, 0.1667, 0.1112], ["Si", 0.6667, 0.5, 0.1112], ["Si", 0.8333, 0.8333, 0.1112], ["Si", 0.6667, 1.0, 0.1112], ["Si", 0.8333, 0.3333, 0.1112], ["Si", 0.0, 0.6667, 0.1112], ["Si", 0.0, 0.1667, 0.1112], ["C", 0.1667, 0.6667, 0.1252], ["C", 0.3333, 0.0, 0.1252], ["C", 0.1667, 0.1667, 0.1252], ["C", 0.3333, 0.5, 0.1252], ["C", 0.5, 0.8333, 0.1252], ["C", 0.5, 0.3333, 0.1252], ["C", 0.6667, 0.6667, 0.1252], ["C", 0.8333, 0.0, 0.1252], ["C", 0.6667, 0.1667, 0.1252], ["C", 0.8333, 0.5, 0.1252], ["C", 0.0, 0.8333, 0.1252], ["C", 0.0, 0.3333, 0.1252], ["Si", 0.1667, 0.6667, 0.1668], ["Si", 0.3333, 0.0, 0.1668], ["Si", 0.1667, 0.1667, 0.1668], ["Si", 0.3333, 0.5, 0.1668], ["Si", 0.5, 0.8333, 0.1668], ["Si", 0.5, 0.3333, 0.1668], ["Si", 0.6667, 0.6667, 0.1668], ["Si", 0.8333, 0.0, 0.1668], ["Si", 0.6667, 0.1667, 0.1668], ["Si", 0.8333, 0.5, 0.1668], ["Si", 0.0, 0.8333, 0.1668], ["Si", 0.0, 0.3333, 0.1668], ["C", 1.0, 0.5, 0.1806], ["C", 0.1667, 0.8333, 0.1806], ["C", 0.0, 0.0, 0.1806], ["C", 0.1667, 0.3333, 0.1806], ["C", 0.3333, 0.6667, 0.1806], ["C", 0.3333, 0.1667, 0.1806], ["C", 0.5, 0.5, 0.1806], ["C", 0.6667, 0.8333, 0.1806], ["C", 0.5, 1.0, 0.1806], ["C", 0.6667, 0.3333, 0.1806], ["C", 0.8333, 0.6667, 0.1806], ["C", 0.8333, 0.1667, 0.1806], ["Si", 1.0, 0.5, 0.2224], ["Si", 0.1667, 0.8333, 0.2224], ["Si", 0.0, 0.0, 0.2224], ["Si", 0.1667, 0.3333, 0.2224], ["Si", 0.3333, 0.6667, 0.2224], ["Si", 0.3333, 0.1667, 0.2224], ["Si", 0.5, 0.5, 0.2224], ["Si", 0.6667, 0.8333, 0.2224], ["Si", 0.5, 1.0, 0.2224], ["Si", 0.6667, 0.3333, 0.2224], ["Si", 0.8333, 0.6667, 0.2224], ["Si", 0.8333, 0.1667, 0.2224], ["C", 0.1667, 0.6667, 0.2364], ["C", 0.3333, 0.0, 0.2364], ["C", 0.1667, 0.1667, 0.2364], ["C", 0.3333, 0.5, 0.2364], ["C", 0.5, 0.8333, 0.2364], ["C", 0.5, 0.3333, 0.2364], ["C", 0.6667, 0.6667, 0.2364], ["C", 0.8333, 0.0, 0.2364], ["C", 0.6667, 0.1667, 0.2364], ["C", 0.8333, 0.5, 0.2364], ["C", 0.0, 0.8333, 0.2364], ["C", 0.0, 0.3333, 0.2364], ["H", 0.1667, 0.6667, 0.26], ["H", 0.3333, 0.0, 0.26], ["H", 0.1667, 0.1667, 0.26], ["H", 0.3333, 0.5, 0.26], ["H", 0.5, 0.8333, 0.26], ["H", 0.5, 0.3333, 0.26], ["H", 0.6667, 0.6667, 0.26], ["H", 0.8333, 0.0, 0.26], ["H", 0.6667, 0.1667, 0.26], ["H", 0.8333, 0.5, 0.26], ["H", 0.0, 0.8333, 0.26], ["H", 0.0, 0.3333, 0.26], ["Nb", 0.4404, 0.9627, 0.8344], ["O", 0.133, 0.4895, 0.9164], ["O", 0.3229, 0.3225, 0.9111], ["O", 0.4927, 0.5072, 0.6421], ["Ga", 0.191, 0.0236, 0.6973], ["Ga", 0.0246, 0.6268, 0.6668], ["O", 0.1351, 0.2206, 0.8506], ["O", 0.5153, 0.9964, 0.9632], ["Nb", 0.7997, 0.9489, 0.7822], ["O", 0.3535, 0.1881, 0.6416], ["O", 0.736, 0.8751, 0.7355], ["O", 0.4687, 0.9688, 0.7352], ["O", 0.4123, 0.7827, 0.8067], ["O", 0.1813, 0.1872, 0.688], ["Ga", 0.6487, 0.5362, 0.871], ["O", 0.0957, 0.676, 0.8468], ["O", 0.2048, 0.012, 0.7378], ["O", 0.3839, 0.516, 0.8064], ["O", 0.164, 0.8065, 0.6439], ["Ga", 0.9849, 0.9926, 0.9251], ["O", 0.1467, 0.3272, 0.9651], ["O", 0.8804, 0.0902, 0.8101], ["O", 0.2451, 0.403, 0.7454], ["O", 0.8604, 0.6795, 0.7431], ["Nb", 0.2954, 0.3602, 0.8702], ["O", 0.7308, 0.7602, 0.7957], ["O", 0.3277, 0.6725, 0.7436], ["Ga", 0.0148, 0.1826, 0.6683], ["O", 0.0128, 0.4914, 0.7359], ["Ga", 0.9622, 0.5127, 0.8691], ["Nb", 0.6579, 0.0033, 0.725], ["O", 0.7994, 0.8421, 0.9124], ["O", 0.9929, 0.8717, 0.694], ["O", 0.625, 0.6943, 0.8578], ["O", 0.5041, 0.8452, 0.8581], ["O", 0.6368, 0.8075, 0.9637], ["Ga", 0.9003, 0.8587, 0.729], ["O", 0.8304, 0.3017, 0.9154], ["O", 0.1235, 0.9605, 0.9098], ["O", 0.6201, 0.9899, 0.913], ["O", 0.3107, 0.5351, 0.8628], ["O", 0.6446, 0.3102, 0.9634], ["Nb", 0.1258, 0.8407, 0.881], ["Ga", 0.6873, 0.5051, 0.6712], ["Ga", 0.9537, 0.7011, 0.8279], ["O", 0.554, 0.4658, 0.7659], ["O", 0.6682, 0.1611, 0.6884], ["Ga", 0.9933, 0.6238, 0.7584], ["O", 0.348, 0.1969, 0.9638], ["O", 0.0326, 0.3445, 0.694], ["O", 0.5297, 0.8596, 0.6869], ["O", 0.0119, 0.6466, 0.9021], ["O", 0.0087, 0.1698, 0.9132], ["O", 0.9743, 0.9878, 0.7613], ["Ga", 0.3421, 0.3376, 0.6667], ["O", 0.8067, 0.5441, 0.854], ["Nb", 0.3791, 0.834, 0.767], ["Nb", 0.6728, 0.8662, 0.8838], ["Nb", 0.1908, 0.9963, 0.7785], ["O", 0.4693, 0.3869, 0.8564], ["Nb", 0.4698, 0.3318, 0.9349], ["O", 0.9501, 0.3511, 0.8563], ["O", 0.7952, 0.1881, 0.7356], ["O", 0.0063, 0.4933, 0.6403], ["O", 0.994, 0.0019, 0.9642], ["O", 0.3331, 0.6764, 0.9651], ["O", 0.5292, 0.2121, 0.9143], ["O", 0.8769, 0.5784, 0.7932], ["O", 0.6802, 0.6782, 0.6836], ["Nb", 0.3622, 0.3963, 0.7762], ["Ga", 0.512, 0.1831, 0.6683], ["O", 0.6746, 0.8438, 0.6406], ["Nb", 0.6654, 0.1739, 0.9339], ["Ga", 0.6794, 0.6798, 0.9401], ["Ga", 0.8598, 0.3411, 0.7072], ["O", 0.6249, 0.5179, 0.9125], ["O", 0.347, 0.009, 0.684], ["Ga", 0.446, 0.6664, 0.8363], ["O", 0.8174, 0.6697, 0.9628], ["O", 0.004, 0.4908, 0.9635], ["Ga", 0.5105, 0.6776, 0.6681], ["O", 0.1746, 0.781, 0.7654], ["O", 0.0505, 0.8725, 0.8037], ["O", 0.3066, 0.969, 0.8604], ["O", 0.5109, 0.3467, 0.6864], ["O", 0.512, 0.4954, 0.9635], ["O", 0.989, 0.0002, 0.6417], ["O", 0.8506, 0.5009, 0.6891], ["Nb", 0.0179, 0.3211, 0.9352], ["O", 0.1481, 0.799, 0.9628], ["O", 0.5133, 0.0093, 0.6412], ["Nb", 0.4514, 0.8127, 0.9357], ["Ga", 0.112, 0.6498, 0.9368], ["O", 0.6603, 0.3406, 0.642], ["Ga", 0.8436, 0.8464, 0.6656], ["Nb", 0.1996, 0.509, 0.7156], ["O", 0.8432, 0.669, 0.643], ["Ga", 0.6849, 0.0234, 0.6616], ["O", 0.8347, 0.0194, 0.6857], ["O", 0.2724, 0.2016, 0.7885], ["O", 0.1899, 0.6726, 0.6911], ["O", 0.365, 0.6968, 0.6426], ["O", 0.2986, 0.7974, 0.9146], ["O", 0.9823, 0.8391, 0.8593], ["Ga", 0.3416, 0.8377, 0.6695], ["O", 0.1712, 0.322, 0.6421], ["O", 0.3464, 0.5184, 0.6895], ["O", 0.5185, 0.7114, 0.9133], ["O", 0.3644, 0.9927, 0.7936], ["Ga", 0.947, 0.19, 0.8463], ["O", 0.8259, 0.1824, 0.9636], ["O", 0.8466, 0.1681, 0.6403], ["Ga", 0.7353, 0.6096, 0.7759], ["O", 0.6245, 0.9523, 0.7706], ["O", 0.8151, 0.0239, 0.8666], ["O", 0.5982, 0.124, 0.8359]]}, "definitions": "The barrier for holes is the channel's valence edge less the insulator's, and that for electrons is the insulator's conduction edge less the channel's. By our own rule, the glass's valence edge passes over one filled level for every 20 anions, which in oxides usually puts it 0.2 to 0.7 eV under the highest, and with nitrogen can put it further. Its conduction edge passes over up to as many empty levels that are spread over fewer than ten atoms.", "run_times": ["r²SCAN and HSE06 on the channel's crystal (8 atoms): 8 s on 16 vCPUs (Intel Xeon).", "melt, quench and vibrations of the glass with PET-MAD, 6 runs (110 atoms): 2,118 to 2,703 s each on 4 vCPUs (AMD EPYC).", "r²SCAN relaxation of the glass in the DFT code, 6 runs (110 atoms): 186 to 774 s each on 16 vCPUs (AMD EPYC, Intel Xeon).", "levels of the glass in the DFT code, once with HSE06 and twice with dielectric-dependent PBE0, 6 runs (110 atoms): 382 to 676 s each on 16 vCPUs (AMD EPYC, Intel Xeon).", "melt and quench of the insulator on the channel with PET-MAD, 10 runs (284 atoms): 1,337 to 2,484 s each on 16 vCPUs (AMD EPYC).", "r²SCAN relaxation of the stack in the DFT code, 10 runs (380 atoms): 254 to 841 s each on 16 vCPUs (Intel Xeon)."]}